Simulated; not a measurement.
{"formula": "Mg2SbN3", "space_group": "Cmc2_1", "property": "core-level shift in X-ray photoemission", "of": {"line": "Mg 2p", "reference": "magnesium, in space group 194"}, "method": {"name": "r²SCAN without spin–orbit coupling, with a core electron taken out of one atom in a supercell of 72 atoms, and the valence electrons relaxed (ΔSCF). Our own script subtracts the reference crystal's result", "program": "VASP 6.6.1, with our DFT code and pydefect 0.10.1 for a charged supercell's images", "known_error": "In our tests on 31 lines of mostly covalent crystals with a gap and no oxygen or halogen, it missed the measured shifts by 0.3 eV on average, usually too high, and by about 0.9 in diamond, AlN and ZnS, while in ionic oxides most shifts were about 1 eV too high."}, "notes": ["The hole leaves the supercell charged. The screening part includes a correction of +0.42 eV for its periodic images, with the electrons' permittivity of 4.8 to 5.3 that our DFT code gives in r²SCAN.", "Counted from the valence band's top, as the known error's measurements of such crystals are too, a shift tells as much of that top as of the atom's charge. Counted from the Fermi level, as most spectra are, the line would lie higher by up to that top's real distance from the conduction band. The top is r²SCAN's, whose error differs between kinds of state, so a small shift between two crystals with unlike tops may be the functional's.", "A positive shift is a higher binding energy than the reference's. The initial-state part is from the level's depth in the ground state, and the screening part is positive where the hole is screened less well than in the reference. Satellites, vibrations and surfaces are left out.", "The level's depth is from the crystal's own cell, and the screening part from two runs of the supercell with the same settings, with the hole and without. There the hole's atom is a species of its own, and the others may have softer PAW files.", "The reference was calculated at its measured structure.", "The remaining notes are on the crystal's structure and ground state.", "The gap in r²SCAN is typically 20 to 30% too narrow, by our tests."], "values": {"binding_energy_from_the_valence_band_top_eV": 47.82, "binding_energy_shift_eV": -1.68, "initial_state_part_eV": -3.34, "screening_part_eV": 1.66, "counted_from": "the valence band's top", "reference_counted_from": "the Fermi level"}, "structure": {"cell": {"a": 10.257, "b": 5.897, "c": 5.357}, "sites": [["Mg", "8b", 0.1703, 0.1622, 0], ["Sb", "4a", 0, 0.3244, 0.4942], ["N", "4a", 0, 0.347, 0.8752], ["N", "8b", 0.1606, 0.1745, 0.3893]], "relaxed_in": "r²SCAN", "starting_structure": "a calculated one from the Materials Project"}, "ground_state": {"method": "r²SCAN", "program": "our DFT code", "energy_above_hull_meV_per_atom": 0, "magnetic_order": "none"}, "notes_on_the_results": {"notes": ["The remaining notes are on the crystal's structure and ground state.", "An estimate puts this formula's other structure higher. It rests on a stored DFT result in our DFT code's r²SCAN+rVV10, shifted by a fit to the scale of our DFT code's r²SCAN. Only the shift depends on a structure that a learned potential relaxed."]}, "run_times": {"this_property": ["Our DFT code, r²SCAN DFPT permittivity and Born charges with their ground state (12 atoms, 120 k-points, further k-points of its own for the field's response): 28 s on 16 vCPUs (AMD EPYC).", "pydefect, image-charge correction: 2 s on 4 vCPUs (AMD EPYC).", "Its runs, timed or not, include those on its reference."]}}